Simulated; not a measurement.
{"title": "On SnF₄(001), one Sn atom takes 3 Cl in exchange for the surface's halide", "sort": "ligand exchange", "process": "A model of a step in thermal atomic layer etching. Materials and reagents are varied systematically, so this pair needn't be a known or workable etch.", "surface": "SnF₄(001). The reacting atom is one of the top Sn atoms, chosen for its low coordination. It starts with 6 F as neighbours, of which 2 F are terminal.", "notation": "Each energy is that of its equation's right side less the left, so it's negative where energy is released. What isn't in square brackets is a gas.", "series": [{"series": "On fluorides and fluorinated surfaces, a metal atom takes 3 Cl in exchange for the surface's halide", "what_changes": "the surface", "here": "SnF₄(001)"}, {"series": "On SnF₄(001), one Sn atom takes 3 of an anionic ligand in exchange for the surface's halide", "what_changes": "the ligand", "here": "Cl"}, {"series": "On SnF₄(001), one Sn atom takes one Cl after another", "what_changes": "their number", "here": 3}], "method": {"slab": "The slab was cut from the crystal, at r²SCAN+rVV10's lattice, as a stoichiometric and nonpolar one whose ending the learned potential PET-MAD chose. Both its sides were relaxed in r²SCAN+rVV10 before its lowest atoms were held. For this record DFT relaxed all but the 40 held atoms of the slab's 150 (Sn₃₀F₁₂₀), in a periodic cell of 12.84 by 12.84 Å at 90° (1.65 nm²) that is 30 Å high.", "dft": "Plane-wave PAW DFT in our DFT code, with a cutoff of 570 eV (around which the plane waves fade out), the Γ point alone, Gaussian smearing of 0.02 eV and a dipole correction. Each gas is one molecule in a box, at the same cutoff. Structures were converged on r²SCAN+rVV10's own forces, to 0.03 eV/Å unless a doubt says otherwise, by our optimiser, in which a learned potential only chooses the next point. Each energy is then a single point with a search for lower electronic states, magnetic ones included. The values in HSE06-D3(BJ), rev-vdW-DF2, RPBE and ωB97M-V are such single points on r²SCAN+rVV10's structures, and not those methods' own minima or saddles. RPBE has no dispersion term, so can put a state that dispersion binds, as it does a large adsorbed molecule, far too high. VASP 6.6.1 repeated r²SCAN+rVV10's single points, with its own PAW datasets and a cutoff of 600 eV.", "search": "Each changed surface was searched with the potential PET-MAD-S 1.6, learned from r²SCAN without spin, with D3(BJ) added, in 432 to 480 relaxations from random starts, short hot dynamics, ligands placed anew and hops of anions. Only forms in which every ligand is whole and bonded to the reacting atom, and no other metal atom has moved by over 1.6 Å, were counted. Those counts include a deeper search, from new starts and with more moves of anions, for the surface with 2 Cl on its Sn atom and 2 F fewer, the surface with 3 Cl on its Sn atom and 3 F fewer and the surface without its Sn atom and 4 F. The vacancy was also searched without the limit on moves, which gained 0.1 eV at most. Molecules' shapes and spins were searched with the learned potential OrbMol-v2. DFT relaxed the lowest one or few of each, and its own lowest is given. A lower form may exist.", "crystal": "The bulk crystal is SnF₄ in the space group I4/mmm, relaxed in r²SCAN+rVV10, with a 6×6×7 mesh of k-points."}, "known_errors": ["This sort missed our check against the temperatures at which chlorosilanes and TiCl₄ begin to etch fluoride powders, which tests only an order. Over 17 cases, the energy of an atom's whole removal from one flat face in r²SCAN+rVV10 put 28 of 38 like pairs (74%) in the measured order, where the mark was 75% and chance gives 50%. Those cases rest on seven slabs, and no other ligand or sort of surface was tested.", "A search with twice the effort and another seed led DFT to a form of one of the changed surfaces over 0.1 eV lower in 11 of 46 repeated cases (by up to 1.33 eV). Those repeats were made without any deeper search. On halides, slabs with 1.5 to 2.1 times the atoms changed 12 cases' energies by 0.076 eV on average (2.1% of their mean size), and by at most 0.22. VASP, on the same structures and where it found the same total moments, changed 26 cases' energies by 0.035 eV on average (1.3% of their mean size), and by at most 0.18. A finer k-mesh changed 24 cases' energies by 0.007 eV on average (0.2% of their mean size), and by at most 0.08.", "With two or more ligands on the atom, one search alone can miss a far lower form. ", "Molecules and crystals passed our check of the changes between like cases, against measured or tabulated enthalpies, which include the vibrations that these energies lack. r²SCAN+rVV10's mean errors, with their shares of the enthalpies' mean size, were 0.17 eV (5%) for 19 sublimations of halides, 0.10 eV (9%) for 13 gaseous dimers and adducts, 0.31 eV (33%) for 9 gas reactions that each exchange two to four F for Cl (half of it from InF₃ alone) and 0.33 eV (35%) for 4 reactions that form gaseous acetylacetonates. In the first two groups its values mostly lie above the enthalpies. On r²SCAN+rVV10's structures the four shares were 4, 8, 50 and 52% in HSE06-D3(BJ); 11, 10, 39 and 46% in rev-vdW-DF2; 43, 42, 41 and 53% in RPBE; 4, 5, 35 and 24% in ωB97M-V.", "Energies are electronic ones, extrapolated to no smearing, with no zero-point, thermal or entropy terms and no spin–orbit coupling. They hold for this slab and coverage, and the slab's size wasn't varied for this case.", "These are differences between minima. No barrier was calculated, nor any decomposition of the ligands, and each gas is the one written molecule, though some would condense or form larger ones."], "values": [{"quantity": "energy to take up the last ligand from its acid", "definition": "[the surface with 2 Cl on its Sn atom and 2 F fewer] + HCl → [the surface with 3 Cl on its Sn atom and 3 F fewer] + HF", "eV": {"r²SCAN+rVV10": 0.46, "HSE06-D3(BJ)": 0.31, "rev-vdW-DF2": 0.35, "RPBE": 0.45, "ωB97M-V": 0.48, "r²SCAN+rVV10 in VASP": 0.45}, "agreement": "The 4 methods with dispersion agree on the sign, and span 0.17 eV, or 37% of r²SCAN+rVV10's value. RPBE, without dispersion, has the same sign as r²SCAN+rVV10."}, {"quantity": "energy for the atom to leave with its ligands", "definition": "[the surface with 3 Cl on its Sn atom and 3 F fewer] → [the surface without its Sn atom and 4 F] + SnFCl₃", "eV": {"r²SCAN+rVV10": 2.77, "HSE06-D3(BJ)": 2.5, "rev-vdW-DF2": 1.79, "RPBE": -0.26, "ωB97M-V": 2.57, "r²SCAN+rVV10 in VASP": 2.72}, "agreement": "The 4 methods with dispersion agree on the sign, and span 0.98 eV, or 35% of r²SCAN+rVV10's value. RPBE, without dispersion, has the opposite sign to r²SCAN+rVV10."}, {"quantity": "energy for the atom to leave as its plain halide", "definition": "[the starting surface] → [the surface without its Sn atom and 4 F] + SnF₄", "eV": {"r²SCAN+rVV10": 4.56, "HSE06-D3(BJ)": 4.04, "rev-vdW-DF2": 3.28, "RPBE": 1.47, "ωB97M-V": 4.3, "r²SCAN+rVV10 in VASP": 4.49}, "agreement": "The 4 methods with dispersion agree on the sign, and span 1.28 eV, or 28% of r²SCAN+rVV10's value. RPBE, without dispersion, has the same sign as r²SCAN+rVV10."}, {"quantity": "energy of the whole removal from this site", "definition": "[the starting surface] + 3 HCl → [the surface without its Sn atom and 4 F] + SnFCl₃ + 3 HF", "eV": {"r²SCAN+rVV10": 3.42, "HSE06-D3(BJ)": 2.64, "rev-vdW-DF2": 2.13, "RPBE": 0.4, "ωB97M-V": 3.08, "r²SCAN+rVV10 in VASP": 3.35}, "agreement": "The 4 methods with dispersion agree on the sign, and span 1.29 eV, or 38% of r²SCAN+rVV10's value. RPBE, without dispersion, has the same sign as r²SCAN+rVV10."}, {"quantity": "energy of the whole removal from the bulk crystal", "definition": "[one Sn atom's share of the bulk crystal] + 3 HCl → SnFCl₃ + 3 HF", "eV": {"r²SCAN+rVV10": 0.99, "HSE06-D3(BJ)": 0.34, "rev-vdW-DF2": 0.32, "RPBE": -0.77, "ωB97M-V": 0.74}, "agreement": "The 4 methods with dispersion agree on the sign, and span 0.67 eV, or 68% of r²SCAN+rVV10's value. RPBE, without dispersion, has the opposite sign to r²SCAN+rVV10."}, {"quantity": "energy to take up the last ligand from another reagent", "definition": "[the surface with 2 Cl on its Sn atom and 2 F fewer] + SiCl₄ → [the surface with 3 Cl on its Sn atom and 3 F fewer] + SiFCl₃", "eV": {"r²SCAN+rVV10": -0.09, "HSE06-D3(BJ)": -0.12, "rev-vdW-DF2": -0.13, "RPBE": -0.01, "ωB97M-V": -0.04, "r²SCAN+rVV10 in VASP": -0.09}, "agreement": "The 4 methods with dispersion agree on the sign, and span 0.09 eV."}, {"quantity": "energy of the whole removal from this site by that reagent", "definition": "[the starting surface] + 3 SiCl₄ → [the surface without its Sn atom and 4 F] + SnFCl₃ + 3 SiFCl₃", "eV": {"r²SCAN+rVV10": 1.8, "HSE06-D3(BJ)": 1.34, "rev-vdW-DF2": 0.69, "RPBE": -0.98, "ωB97M-V": 1.51, "r²SCAN+rVV10 in VASP": 1.75}, "agreement": "The 4 methods with dispersion agree on the sign, and span 1.11 eV, or 62% of r²SCAN+rVV10's value. RPBE, without dispersion, has the opposite sign to r²SCAN+rVV10."}], "notes": ["In the search for the surface with 2 Cl on its Sn atom and 2 F fewer, the learned potential met a form 0.60 eV below its own lowest, in which a ligand was no longer bonded to the reacting atom, and which DFT didn't calculate. That form was passed over, so the state may be metastable.", "With 2 Cl, 1 Cl lies under the surface, and no way there was calculated. So that state's energy isn't that of binding on top.", "In the search for the surface with 3 Cl on its Sn atom and 3 F fewer, the learned potential met a form 0.77 eV below its own lowest, in which a ligand was no longer bonded to the reacting atom, and which DFT didn't calculate. That form was passed over, so the state may be metastable.", "With 3 Cl, 1 Cl lies under the surface, and no way there was calculated. So that state's energy isn't that of binding on top."], "states": {"about": "All of these are r²SCAN+rVV10's, unless a key names another method. An atom's number is its place in the cell, and a bonded neighbour is any atom within about 1.3 times the sum of the covalent radii. A slab's gap and edges are those of the whole thin slab at its k-points, surface states and underside included, so they aren't the material's own. Where a molecule has no bound empty level, its LUMO is a state of its box. The dipole is the whole cell's, and is positive where its positive end is on top. Numbers differ from state to state. Positions are those of the reacting atom, its ligands and their bonded neighbours, or of the atoms around a vacancy, with the vacuum along +z.", "each": [{"state": "the starting surface", "formula": "Sn₃₀F₁₂₀", "bonded_neighbours_Å": {"Sn13": "F79 1.87, F80 1.89, F78 2.03, F83 2.03, F117 2.03, F92 2.03"}, "bonds_that_tie_it_to_the_surface_Å": {"Sn13": [2.03, 2.03, 2.03, 2.03]}, "bader_charges_e": {"Sn13": 2.87}, "gap_eV": {"r²SCAN+rVV10": 4.47, "HSE06-D3(BJ)": 5.94}, "band_edges_from_the_vacuum_eV": {"r²SCAN+rVV10": {"highest_filled": -11.32, "lowest_empty": -6.85}, "HSE06-D3(BJ)": {"highest_filled": -12.55, "lowest_empty": -6.61}}, "dipole_e_Å": 0.0, "positions_Å": "Sn13 6.42 0.00 15.54; F78 7.06 1.93 15.56; F79 6.42 0.00 17.41; F80 6.42 0.00 13.65; F83 8.35 -0.64 15.56; F92 5.78 -1.93 15.56; F117 4.49 0.64 15.56"}, {"state": "the surface with 2 Cl on its Sn atom and 2 F fewer", "formula": "Sn₃₀Cl₂F₁₁₈", "other_starts_relaxed_by_dft_lie_higher_by_eV": [0.14, 0.14, 0.59], "bonded_neighbours_Å": {"Sn13": "F79 2.07, F115 2.07, F82 2.07, F78 2.07, Cl149 2.26, Cl150 2.27"}, "bonds_that_tie_it_to_the_surface_Å": {"Sn13": [2.07, 2.07, 2.07, 2.07]}, "ligands'_bonds_to_metal_atoms_Å": ["Cl: Cl149–Sn13 2.26", "Cl: Cl150–Sn13 2.27"], "rise_from_its_starting_place_Å": 0.47, "bader_charges_e": {"Sn13": 2.55, "Cl149": -0.45, "Cl150": -0.49, "sum over the ligands": -0.93}, "gap_eV": {"r²SCAN+rVV10": 3.17, "HSE06-D3(BJ)": 4.2}, "dipole_e_Å": 0.22}, {"state": "the surface with 3 Cl on its Sn atom and 3 F fewer", "formula": "Sn₃₀Cl₃F₁₁₇", "other_starts_relaxed_by_dft_lie_higher_by_eV": [0.19, 0.19, 0.47], "bonded_neighbours_Å": {"Sn13": "F114 2.05, F78 2.09, F89 2.09, Cl148 2.27, Cl149 2.27, Cl150 2.49"}, "bonds_that_tie_it_to_the_surface_Å": {"Sn13": [2.05, 2.09, 2.09]}, "ligands'_bonds_to_metal_atoms_Å": ["Cl: Cl148–Sn13 2.27", "Cl: Cl149–Sn13 2.27", "Cl: Cl150–Sn4 2.46, Cl150–Sn13 2.49"], "rise_from_its_starting_place_Å": 0.66, "bader_charges_e": {"Sn13": 2.44, "Cl148": -0.49, "Cl149": -0.45, "Cl150": -0.53, "sum over the ligands": -1.47}, "gap_eV": {"r²SCAN+rVV10": 3.12, "HSE06-D3(BJ)": 4.14}, "band_edges_from_the_vacuum_eV": {"r²SCAN+rVV10": {"highest_filled": -9.65, "lowest_empty": -6.53}, "HSE06-D3(BJ)": {"highest_filled": -10.43, "lowest_empty": -6.29}}, "dipole_e_Å": 0.26, "positions_Å": "Sn4 10.39 -1.32 15.78; Sn13 6.19 0.07 16.20; F78 6.89 2.04 16.07; F89 5.58 -1.92 16.06; F114 4.35 0.69 15.57; Cl148 6.68 -0.08 13.99; Cl149 5.50 0.30 18.35; Cl150 8.41 -0.67 17.08"}, {"state": "HCl", "formula": "HCl", "bonded_neighbours_Å": {"H1": "Cl2 1.28"}, "bader_charges_e": {"H1": 0.29, "Cl2": -0.29}}, {"state": "HF", "formula": "HF", "bonded_neighbours_Å": {"H1": "F2 0.92"}, "bader_charges_e": {"H1": 0.72, "F2": -0.72}}, {"state": "the surface without its Sn atom and 4 F", "formula": "Sn₂₉F₁₁₆", "other_starts_relaxed_by_dft_lie_higher_by_eV": [0.0, 0.07, 0.16], "bonded_neighbours_Å": {"F82": "Sn4 1.90", "F78": "Sn21 1.90", "F77": "Sn10 1.86", "F79": "Sn20 1.90", "Sn21": "F113 1.88, F78 1.90, F114 1.92, F123 2.08, F112 2.10, F143 2.13", "Sn15": "F92 1.86, F93 1.88, F102 2.00, F124 2.01, F91 2.04", "Sn10": "F77 1.86, F70 1.88, F67 2.00, F68 2.01, F69 2.04", "Sn20": "F105 1.89, F79 1.90, F111 2.02, F75 2.03, F99 2.04, F110 2.04"}, "gap_eV": {"r²SCAN+rVV10": 3.42, "HSE06-D3(BJ)": 4.88}, "dipole_e_Å": 0.05, "positions_Å": "Sn10 7.72 16.62 15.20; Sn15 5.11 9.08 15.18; Sn20 5.14 15.41 11.73; Sn21 2.71 14.12 15.61; F77 7.22 15.30 16.40; F78 4.50 13.52 15.63; F79 5.30 15.49 13.62; F82 8.34 12.18 15.63"}, {"state": "SnFCl₃", "formula": "SnCl₃F", "bonded_neighbours_Å": {"Sn1": "F2 1.90, Cl4 2.29, Cl3 2.29, Cl5 2.29"}, "bader_charges_e": {"Sn1": 2.24, "F2": -0.69, "Cl3": -0.51, "Cl4": -0.51, "Cl5": -0.51}, "homo_lumo_gap_eV": {"r²SCAN+rVV10": 4.89, "HSE06-D3(BJ)": 5.87}, "positions_Å": "Sn1 7.63 7.40 7.56; F2 6.32 6.65 6.42; Cl3 7.20 9.64 7.71; Cl4 7.43 6.36 9.59; Cl5 9.67 6.98 6.61"}, {"state": "SnF₄", "formula": "SnF₄", "bonded_neighbours_Å": {"Sn1": "F5 1.88, F4 1.88, F2 1.88, F3 1.88"}, "bader_charges_e": {"Sn1": 2.72, "F5": -0.68}}, {"state": "SiCl₄", "formula": "SiCl₄", "bonded_neighbours_Å": {"Si1": "Cl3 2.02, Cl2 2.02, Cl5 2.02, Cl4 2.02"}, "bader_charges_e": {"Si1": 3.03, "Cl5": -0.76}}, {"state": "SiFCl₃", "formula": "SiCl₃F", "bonded_neighbours_Å": {"Si1": "F2 1.57, Cl3 2.01, Cl4 2.01, Cl5 2.01"}, "bader_charges_e": {"Si1": 3.14, "F2": -0.86, "Cl5": -0.76}}]}, "run_times": ["r²SCAN+rVV10 relaxation in our DFT code, with the learned potential PET-MAD choosing the steps, 18 runs (145 to 150 atoms): 55 to 123 s each on 16 vCPUs (AMD EPYC).", "r²SCAN+rVV10 single point in our DFT code, with a search for lower electronic states, 18 runs (145 to 150 atoms): 74 to 197 s each on 16 vCPUs (AMD EPYC, AMD EPYC 9755).", "search for low forms with the learned potential PET-MAD and D3(BJ), 9 runs (145 to 150 atoms): 1,744 to 8,498 s each on 16 vCPUs (AMD EPYC, Intel Xeon).", "search for low forms with the learned potential PET-MAD and D3(BJ) (150 atoms): 3,029 s on 32 vCPUs (AMD EPYC).", "rev-vdW-DF2 single point in our DFT code, with a search for lower electronic states, 5 runs (145 to 150 atoms): 54 to 68 s each on 16 vCPUs (AMD EPYC).", "RPBE single point in our DFT code, with a search for lower electronic states, 5 runs (145 to 150 atoms): 41 to 105 s each on 16 vCPUs (AMD EPYC).", "HSE06-D3(BJ) single point in our DFT code, with a search for lower electronic states, 3 runs (145 to 150 atoms): 19 to 21 s each on one H200.", "ωB97M-V single point in our DFT code, with a search for lower electronic states, 2 runs (145 to 150 atoms): 34 to 40 s each on one H200.", "HSE06-D3(BJ) single point in our DFT code, with a search for lower electronic states, 2 runs (145 to 150 atoms): 587 to 755 s each on 16 vCPUs (Intel Xeon, Intel Xeon 6975P-C).", "ωB97M-V single point in our DFT code, with a search for lower electronic states, 2 runs (145 to 150 atoms): 1,337 to 2,712 s each on 16 vCPUs (AMD EPYC).", "ωB97M-V single point in our DFT code, with a search for lower electronic states (150 atoms): 43 s on one H100.", "search for a molecule's low forms with the learned potential OrbMol-v2, 6 runs (2 to 5 atoms): 9 to 18 s each on 8 vCPUs (AMD EPYC).", "r²SCAN+rVV10 relaxation of a molecule in our DFT code, with the learned potential OrbMol-v2 choosing the steps, 6 runs (2 to 5 atoms): 12 to 17 s each on 16 vCPUs (AMD EPYC).", "r²SCAN+rVV10 single point of a molecule in our DFT code, with a search for lower electronic states, 6 runs (2 to 5 atoms): 31 to 41 s each on 8 vCPUs (AMD EPYC).", "rev-vdW-DF2 single point of a molecule in our DFT code, with a search for lower electronic states, 6 runs (2 to 5 atoms): 18 to 26 s each on 8 vCPUs (AMD EPYC).", "RPBE single point of a molecule in our DFT code, with a search for lower electronic states, 6 runs (2 to 5 atoms): 9 to 12 s each on 8 vCPUs (AMD EPYC).", "HSE06-D3(BJ) single point of a molecule in our DFT code, with a search for lower electronic states, 4 runs (2 to 5 atoms): 17 to 28 s each on 8 vCPUs (AMD EPYC).", "ωB97M-V single point of a molecule in our DFT code, with a search for lower electronic states, 4 runs (2 to 5 atoms): 60 to 99 s each on 8 vCPUs (AMD EPYC).", "HSE06-D3(BJ) single point of a molecule in our DFT code, with a search for lower electronic states, 2 runs (5 atoms): 8 to 10 s each on one H200.", "ωB97M-V single point of a molecule in our DFT code, with a search for lower electronic states, 2 runs (5 atoms): 13 to 16 s each on one H200.", "r²SCAN+rVV10 single point of the bulk crystal in our DFT code, with a search for lower electronic states (5 atoms): 7 s on 16 vCPUs (AMD EPYC).", "rev-vdW-DF2 single point of the bulk crystal in our DFT code, with a search for lower electronic states (5 atoms): 5 s on 16 vCPUs (AMD EPYC).", "RPBE single point of the bulk crystal in our DFT code, with a search for lower electronic states (5 atoms): 6 s on 16 vCPUs (AMD EPYC).", "HSE06-D3(BJ) single point of the bulk crystal in our DFT code, with a search for lower electronic states (5 atoms): 16 s on one H200.", "ωB97M-V single point of the bulk crystal in our DFT code, with a search for lower electronic states (5 atoms): 18 s on one H100."]}